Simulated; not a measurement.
{"formula": "Eu2Co12P7", "space_group": "P-6", "property": "orbital make-up of the electronic states", "method": {"name": "r²SCAN, with Löwdin's projections of the states", "program": "our DFT code", "known_error": "In our tests on 61 crystals, our DFT code and VASP agreed within 0.05 eV on a centre and 1 point on a share nine times in ten, but another choice of orbitals often changes a share by 10 to 60% of itself, and typically moves a centre by 0.1 eV, or by 0.3 for an early metal's d and 0.7 for a metal's p."}, "notes": ["Our DFT code projects the states on free atoms' orbitals, made orthogonal by Löwdin's method, and our own script averages over energy, so counts and shares are approximate.", "A shell's centre is the mean energy of the middle 80% of its filled states, over all its element's atoms, and its marks are the means around their 10% and 90% points. Its count includes its share of the bonds, so a formally empty shell has one too.", "Energies are from the Fermi level, and states are counted down to −12 eV, or −17 for Eu 5d and P 3p. A shell may have gaps between its marks, so its centre is a mean and needn't be a level. Weight in a distant band can pull a mark far out, and the centre too.", "Densities of states are of both spins, and are converged to about 5%, except beside narrow peaks and in dips. Those at the Fermi level are averaged over about 0.1 eV, so beside a steep edge they take in its tail.", "The rest of the states lies in shells that aren't named, such as most elements' outer s, or in no orbital, as between the atoms. Most metals' empty p shells aren't projected on, so their neighbours' counts and shares take in part of that weight.", "The d shell of Eu is wide enough to take in part of the neighbours' states, so its weight in the filled states and at the Fermi level can be too high.", "These states are calculated without spin–orbit coupling, which would split Eu 4f.", "The remaining notes are on the crystal's structure and ground state.", "r²SCAN puts Eu's filled 4f levels too high, which narrows the gap of a compound of divalent Eu or closes it, and its volume can be 5% too small. It also binds trivalent Eu too weakly, by about 0.6 eV for each Eu atom beyond its usual error, in our test against measurement. r²SCAN puts the magnetic metals Cr, Fe and Co too low in energy beside many of their compounds, so one that has been made can seem unstable, most of all where that element is among its competing phases.", "r²SCAN can give a metal moments that are too large, or that the real one lacks, and can choose the wrong order."], "caution": "The crystal's structure or ground state is in some doubt; see the notes after the results.", "values": {"filled_shells": {"Eu 5d": {"electrons_per_atom": 2.4, "centre_eV": null, "lower_mark_eV": null, "upper_mark_eV": -0.7}, "Eu 4f": {"electrons_per_atom": 6.7, "centre_eV": -0.37, "lower_mark_eV": -0.8, "upper_mark_eV": -0.2}, "Co 3d": {"electrons_per_atom": 7.9, "centre_eV": -2.24, "lower_mark_eV": -4.8, "upper_mark_eV": -0.8}, "P 3p": {"electrons_per_atom": 3.7, "centre_eV": -5.24, "lower_mark_eV": -7.1, "upper_mark_eV": -2.5}}, "states_at_the_fermi_level_per_eV_per_atom": 0.41, "mean_states_per_eV_per_atom_in_ranges_from_the_fermi_level": {"−1.5 to 0 eV": 1.52, "−0.3 to 0 eV": 1.04, "0 to 0.3 eV": 0.44, "0 to 1.5 eV": 0.58}, "shares_at_the_fermi_level_percent": {"Co 3d": 43, "Eu 4f": 36, "P 3p": 10, "Eu 5d": 6, "the rest": 5}, "states_at_the_fermi_level_per_eV_per_atom_of_its_element": {"Eu 5d": 0.26, "Eu 4f": 1.57, "Co 3d": 0.3, "P 3p": 0.12}}, "structure": {"cell": {"a": 8.972, "c": 3.639}, "sites": [["Eu", "1a", 0, 0, 0], ["Eu", "1d", "1/3", "2/3", 0.5], ["Co", "3j", 0.0912, 0.3904, 0], ["Co", "3j", 0.395, 0.2161, 0], ["Co", "3k", 0.0495, 0.7625, 0.5], ["Co", "3k", 0.5494, 0.1265, 0.5], ["P", "1e", "2/3", "1/3", 0], ["P", "3j", 0.0774, 0.636, 0], ["P", "3k", 0.2665, 0.0426, 0.5]], "relaxed_in": "r²SCAN", "starting_structure": "a calculated one from the Materials Project"}, "ground_state": {"method": "r²SCAN", "program": "our DFT code", "energy_above_hull_meV_per_atom": 3, "magnetic_order": "ferromagnetic", "kind_of_order_is_decided_in_this_method": false}, "notes_on_the_results": {"notes": ["Part of Eu 5d lies far down, among the s bands, which pull its lower mark down to −11.9 eV, and can pull its centre too, which comes out at −4.25 eV, so neither is given as a value.", "Within 1.5 eV of the Fermi level the density of states, per eV and atom and averaged over about 0.1 eV, is highest (2.32) at −0.35 eV. It stays above half of that from −2.78 to −0.18 eV, which reaches beyond those 1.5 eV. Within 1.5 eV of the Fermi level it is lowest (0.36) at +0.10 eV.", "The remaining notes are on the crystal's structure and ground state.", "The magnetic order is undecided, since the lowest states are too close to rank with confidence."]}, "run_times": {"this_property": ["Our DFT code, r²SCAN single point with density of states (21 atoms, 250 k-points, 1,458-point k-mesh for the density of states, spin-polarised): 4.8 min on 16 vCPUs (AMD EPYC)."]}}